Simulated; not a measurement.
{"material": "Al₀.₅₆₂₅Ga₀.₄₃₇₅N/Al₀.₆₈₇₅Ga₀.₃₁₂₅N on AlN(0001)", "family": "junctions of wurtzite nitrides and oxides", "design": {"substrate": "AlN", "face": "0001", "first": "Al0.5625Ga0.4375N", "second": "Al0.6875Ga0.3125N"}, "junction": "Al₀.₅₆₂₅Ga₀.₄₃₇₅N/Al₀.₆₈₇₅Ga₀.₃₁₂₅N on AlN(0001)", "substrate": "AlN", "face": "0001", "method": "VASP. Each layer is strained to the substrate's lattice and relaxed in r²SCAN+rVV10. Its band edges are HSE06's, plus the shift that spin–orbit coupling gives the valence edge in r²SCAN. A superlattice of the two, relaxed in r²SCAN, lines them up. An alloy's conduction edge is the centre of its lowest unfolded valley.", "check_against_measurements": {"summary": "Against ten measured wurtzite junctions, all with GaN or ZnO as one side, changes in the barrier for holes were worse than predicting none. That comes from ScAlN on GaN, which missed a second-hand value (Jin et al., 2020, as quoted by Lonergan et al., 2026) by 0.79 eV. Our DFT code gives the same barrier within 0.01, and the cause is unchecked. Scandium was left out of these rules after that was seen. The other nine missed by 0.07 on average, where their measured barriers average only 0.11 and none is over 0.25, so they miss the bar too. Of four barriers for electrons, two came out at about half the measured value, and one at over twice it. Larger barriers are unchecked, and the gaps weren't scored.", "properties": {"barrier for electrons": {"bar": "missed, with only four measured junctions against the six needed, which were 0.18 eV off on barriers that average 0.33", "least_change_taken_as_resolved": "0.35 eV"}, "barrier for holes": {"bar": "missed, with an error in a change of 0.25 eV, or 0.09 without one junction with scandium, where predicting no change has 0.17 and the bar is half of that", "least_change_taken_as_resolved": "0.35 eV"}}, "failed": {"barrier for holes, counting one junction with scandium, which was then left out of the family": "an error in a change of 0.25 eV, against a bar of 0.09 and 0.17 for predicting no change"}}, "limits": "The atoms are at rest and the interfaces abrupt. Each layer is taken as coherent and uniform, whether or not it could be grown so. This method's gaps are mostly too small, by up to about 0.3 eV in cubic III–V compounds, 0.5 in cubic II–VI ones and 0.9 in ZnO, so it can close a narrow gap that is really open. On this polar face the layers' polarisation gives them fields. The barriers are the steps at the interfaces, without those. An alloy's small cell can split its top valence bands without any strain, which lifts its valence edge. The small cell also mixes the valleys, so the conduction edge can lie 0.3 eV above the cell's lowest level, and is then uncertain by about 0.1. The line-up is the mean over two cuts of the alloy's cell, of which the first is shown.", "definition": "A barrier is the step in energy that a carrier meets in passing from the first layer into the second, as the mean of the superlattice's two interfaces. For electrons it is the second layer's conduction edge less the first's, and for holes the first layer's valence edge less the second's.", "barriers_eV": {"HSE06": {"electrons": 0.182, "holes": 0.078}, "HSE06 with spin–orbit coupling": {"electrons": 0.182, "holes": 0.076}}, "alignment_as_calculated": "of type I, with both carriers in the first layer, though its smaller barrier is near enough to zero for the method's error to change the type", "fields_along_0001_in_the_superlattices_layers_MV_per_cm": [-1.2, 0.4], "first_layer": {"material": "Al0.5625Ga0.4375N", "cell": "one special quasirandom structure of 32 atoms", "unstrained_a_by_Vegards_law_A": 3.137, "mean_strain_in_plane_percent": -1.12, "strain_along_growth_axis_percent": 0.74, "mean_tensile_stress_in_plane_GPa": -5.2, "mean_bond_lengths_A": {"Al–N": 1.882, "Ga–N": 1.933}, "band_gap_eV": {"HSE06": 4.539, "HSE06 with spin–orbit coupling": 4.539}, "HSE06_valleys_above_conduction_edge_eV": {"Γ": [0.0], "U": [1.28, 1.28, 1.27], "K": [1.61], "M": [2.23, 2.23, 2.22]}, "r2SCAN_splitting_of_top_two_valence_bands_by_strain_and_the_cells_low_symmetry_eV": 0.022, "structure_before_relaxing": {"cell_A": [[6.204, 0.0, 0.0], [-3.102, 5.373, 0.0], [0.0, 0.0, 10.192]], "symbols": ["Al", "N", "Al", "N", "Ga", "N", "Al", "N", "Ga", "N", "Al", "N", "Al", "N", "Ga", "N", "Al", "N", "Ga", "N", "Al", "N", "Ga", "N", "Ga", "N", "Al", "N", "Al", "N", "Ga", "N"], "positions_A": [[-0.0, 1.791, 1.274], [-0.0, 1.791, 3.185], [1.551, 0.895, 3.822], [1.551, 0.895, 0.637], [-0.0, 1.791, 6.37], [-0.0, 1.791, 8.281], [1.551, 0.895, 8.918], [1.551, 0.895, 5.733], [-1.551, 4.477, 1.274], [-1.551, 4.477, 3.185], [-0.0, 3.582, 3.822], [-0.0, 3.582, 0.637], [-1.551, 4.477, 6.37], [-1.551, 4.477, 8.281], [-0.0, 3.582, 8.918], [-0.0, 3.582, 5.733], [3.102, 1.791, 1.274], [3.102, 1.791, 3.185], [4.653, 0.895, 3.822], [4.653, 0.895, 0.637], [3.102, 1.791, 6.37], [3.102, 1.791, 8.281], [4.653, 0.895, 8.918], [4.653, 0.895, 5.733], [1.551, 4.477, 1.274], [1.551, 4.477, 3.185], [3.102, 3.582, 3.822], [3.102, 3.582, 0.637], [1.551, 4.477, 6.37], [1.551, 4.477, 8.281], [3.102, 3.582, 8.918], [3.102, 3.582, 5.733]]}, "structure_after_relaxing": {"cell_A": [[6.204, 0.0, 0.0], [-3.102, 5.373, 0.0], [0.0, 0.0, 10.199]], "symbols": ["Al", "N", "Al", "N", "Ga", "N", "Al", "N", "Ga", "N", "Al", "N", "Al", "N", "Ga", "N", "Al", "N", "Ga", "N", "Al", "N", "Ga", "N", "Ga", "N", "Al", "N", "Al", "N", "Ga", "N"], "positions_A": [[0.009, 1.787, 1.278], [0.037, 1.81, 3.177], [1.554, 0.9, 3.82], [1.554, 0.93, 0.623], [0.01, 1.79, 6.368], [0.034, 1.77, 8.307], [1.557, 0.893, 8.92], [1.587, 0.879, 5.705], [-1.553, 4.483, 1.301], [-1.553, 4.477, 3.256], [-0.002, 3.576, 3.831], [-0.002, 3.547, 0.659], [-1.551, 4.482, 6.342], [-1.552, 4.522, 8.24], [-0.004, 3.59, 8.915], [-0.002, 3.615, 5.72], [3.093, 1.789, 1.28], [3.064, 1.814, 3.172], [4.651, 0.905, 3.825], [4.651, 0.932, 0.688], [3.094, 1.792, 6.359], [3.064, 1.77, 8.247], [4.644, 0.895, 8.926], [4.62, 0.882, 5.769], [1.553, 4.473, 1.301], [1.554, 4.436, 3.245], [3.105, 3.573, 3.841], [3.105, 3.544, 0.649], [1.552, 4.471, 6.342], [1.55, 4.479, 8.228], [3.104, 3.581, 8.904], [3.105, 3.577, 5.741]]}}, "second_layer": {"material": "Al0.6875Ga0.3125N", "cell": "one special quasirandom structure of 32 atoms", "unstrained_a_by_Vegards_law_A": 3.127, "mean_strain_in_plane_percent": -0.8, "strain_along_growth_axis_percent": 0.57, "mean_tensile_stress_in_plane_GPa": -3.7, "mean_bond_lengths_A": {"Al–N": 1.884, "Ga–N": 1.934}, "band_gap_eV": {"HSE06": 4.799, "HSE06 with spin–orbit coupling": 4.797}, "HSE06_valleys_above_conduction_edge_eV": {"Γ": [0.0], "U": [1.1, 1.11, 1.1], "K": [1.39], "M": [1.96, 2.02, 1.96]}, "r2SCAN_splitting_of_top_two_valence_bands_by_strain_and_the_cells_low_symmetry_eV": 0.019, "structure_before_relaxing": {"cell_A": [[6.204, 0.0, 0.0], [-3.102, 5.373, 0.0], [0.0, 0.0, 10.121]], "symbols": ["Al", "N", "Al", "N", "Al", "N", "Ga", "N", "Al", "N", "Al", "N", "Al", "N", "Ga", "N", "Al", "N", "Ga", "N", "Al", "N", "Ga", "N", "Ga", "N", "Al", "N", "Al", "N", "Al", "N"], "positions_A": [[-0.0, 1.791, 1.265], [-0.0, 1.791, 3.163], [1.551, 0.895, 3.795], [1.551, 0.895, 0.633], [-0.0, 1.791, 6.325], [-0.0, 1.791, 8.223], [1.551, 0.895, 8.856], [1.551, 0.895, 5.693], [-1.551, 4.477, 1.265], [-1.551, 4.477, 3.163], [-0.0, 3.582, 3.795], [-0.0, 3.582, 0.633], [-1.551, 4.477, 6.325], [-1.551, 4.477, 8.223], [-0.0, 3.582, 8.856], [-0.0, 3.582, 5.693], [3.102, 1.791, 1.265], [3.102, 1.791, 3.163], [4.653, 0.895, 3.795], [4.653, 0.895, 0.633], [3.102, 1.791, 6.325], [3.102, 1.791, 8.223], [4.653, 0.895, 8.856], [4.653, 0.895, 5.693], [1.551, 4.477, 1.265], [1.551, 4.477, 3.163], [3.102, 3.582, 3.795], [3.102, 3.582, 0.633], [1.551, 4.477, 6.325], [1.551, 4.477, 8.223], [3.102, 3.582, 8.856], [3.102, 3.582, 5.693]]}, "structure_after_relaxing": {"cell_A": [[6.204, 0.0, 0.0], [-3.102, 5.373, 0.0], [0.0, 0.0, 10.129]], "symbols": ["Al", "N", "Al", "N", "Al", "N", "Ga", "N", "Al", "N", "Al", "N", "Al", "N", "Ga", "N", "Al", "N", "Ga", "N", "Al", "N", "Ga", "N", "Ga", "N", "Al", "N", "Al", "N", "Al", "N"], "positions_A": [[0.004, 1.792, 1.281], [0.033, 1.812, 3.172], [1.553, 0.895, 3.788], [1.551, 0.893, 0.696], [0.008, 1.793, 6.298], [0.006, 1.79, 8.177], [1.551, 0.892, 8.864], [1.554, 0.895, 5.687], [-1.556, 4.474, 1.279], [-1.554, 4.476, 3.183], [-0.007, 3.581, 3.801], [-0.036, 3.563, 0.673], [-1.554, 4.478, 6.296], [-1.586, 4.461, 8.188], [-0.005, 3.582, 8.852], [-0.002, 3.583, 5.697], [3.099, 1.799, 1.268], [3.068, 1.815, 3.16], [4.65, 0.903, 3.81], [4.655, 0.934, 0.679], [3.094, 1.796, 6.312], [3.096, 1.83, 8.2], [4.653, 0.898, 8.85], [4.65, 0.896, 5.758], [1.558, 4.471, 1.275], [1.553, 4.438, 3.221], [3.108, 3.579, 3.804], [3.141, 3.563, 0.614], [1.553, 4.468, 6.309], [1.584, 4.455, 8.205], [3.106, 3.581, 8.846], [3.104, 3.58, 5.693]]}}, "superlattice_before_relaxing": {"cell_A": [[6.204, 0.0, 0.0], [-3.102, 5.373, 0.0], [0.0, 0.0, 30.492]], "symbols": ["Al", "N", "Al", "N", "Ga", "N", "Al", "N", "Ga", "N", "Al", "N", "Al", "N", "Ga", "N", "Al", "N", "Ga", "N", "Al", "N", "Ga", "N", "Ga", "N", "Al", "N", "Al", "N", "Ga", "N", "Al", "N", "Al", "N", "Ga", "N", "Al", "N", "Al", "N", "Ga", "N", "Ga", "N", "Al", "N", "Al", "N", "Al", "N", "Al", "N", "Ga", "N", "Al", "N", "Al", "N", "Al", "N", "Ga", "N", "Al", "N", "Ga", "N", "Al", "N", "Ga", "N", "Ga", "N", "Al", "N", "Al", "N", "Al", "N", "Al", "N", "Al", "N", "Al", "N", "Al", "N", "Al", "N", "Ga", "N", "Ga", "N", "Al", "N"], "positions_A": [[0.009, 1.787, 1.278], [0.037, 1.81, 3.177], [1.554, 0.9, 3.82], [1.554, 0.93, 0.623], [0.01, 1.79, 6.368], [0.034, 1.77, 8.307], [1.557, 0.893, 8.92], [1.587, 0.879, 5.705], [-1.553, 4.483, 1.301], [-1.553, 4.477, 3.256], [-0.002, 3.576, 3.831], [-0.002, 3.547, 0.659], [-1.551, 4.482, 6.342], [-1.552, 4.522, 8.24], [-0.004, 3.59, 8.915], [-0.002, 3.615, 5.72], [3.093, 1.789, 1.28], [3.064, 1.814, 3.172], [4.651, 0.905, 3.825], [4.651, 0.932, 0.688], [3.094, 1.792, 6.359], [3.064, 1.77, 8.247], [4.644, 0.895, 8.926], [4.62, 0.882, 5.769], [1.553, 4.473, 1.301], [1.554, 4.436, 3.245], [3.105, 3.573, 3.841], [3.105, 3.544, 0.649], [1.552, 4.471, 6.342], [1.55, 4.479, 8.228], [3.104, 3.581, 8.904], [3.105, 3.577, 5.741], [0.009, 1.787, 11.476], [0.037, 1.81, 13.376], [1.554, 0.9, 14.019], [1.554, 0.93, 10.822], [-1.553, 4.483, 11.499], [-1.553, 4.477, 13.455], [-0.002, 3.576, 14.03], [-0.002, 3.547, 10.858], [3.093, 1.789, 11.479], [3.064, 1.814, 13.371], [4.651, 0.905, 14.024], [4.651, 0.932, 10.887], [1.553, 4.473, 11.5], [1.554, 4.436, 13.443], [3.105, 3.573, 14.04], [3.105, 3.544, 10.848], [0.004, 1.792, 16.579], [0.033, 1.812, 18.47], [1.553, 0.895, 19.086], [1.551, 0.893, 15.994], [0.008, 1.793, 21.596], [0.006, 1.79, 23.475], [1.551, 0.892, 24.162], [1.554, 0.895, 20.985], [-1.556, 4.474, 16.577], [-1.554, 4.476, 18.481], [-0.007, 3.581, 19.099], [-0.036, 3.563, 15.971], [-1.554, 4.478, 21.595], [-1.586, 4.461, 23.486], [-0.005, 3.582, 24.15], [-0.002, 3.583, 20.995], [3.099, 1.799, 16.566], [3.068, 1.815, 18.458], [4.65, 0.903, 19.108], [4.655, 0.934, 15.977], [3.094, 1.796, 21.61], [3.096, 1.83, 23.498], [4.653, 0.898, 24.148], [4.65, 0.896, 21.056], [1.558, 4.471, 16.573], [1.553, 4.438, 18.519], [3.108, 3.579, 19.102], [3.141, 3.563, 15.912], [1.553, 4.468, 21.607], [1.584, 4.455, 23.503], [3.106, 3.581, 24.144], [3.104, 3.58, 20.991], [0.004, 1.792, 26.709], [0.033, 1.812, 28.599], [1.553, 0.895, 29.216], [1.551, 0.893, 26.124], [-1.556, 4.474, 26.706], [-1.554, 4.476, 28.61], [-0.007, 3.581, 29.228], [-0.036, 3.563, 26.101], [3.099, 1.799, 26.695], [3.068, 1.815, 28.587], [4.65, 0.903, 29.237], [4.655, 0.934, 26.106], [1.558, 4.471, 26.703], [1.553, 4.438, 28.648], [3.108, 3.579, 29.231], [3.141, 3.563, 26.042]]}, "superlattice_after_relaxing": {"cell_A": [[6.204, 0.0, 0.0], [-3.102, 5.373, 0.0], [0.0, 0.0, 30.492]], "symbols": ["Al", "N", "Al", "N", "Ga", "N", "Al", "N", "Ga", "N", "Al", "N", "Al", "N", "Ga", "N", "Al", "N", "Ga", "N", "Al", "N", "Ga", "N", "Ga", "N", "Al", "N", "Al", "N", "Ga", "N", "Al", "N", "Al", "N", "Ga", "N", "Al", "N", "Al", "N", "Ga", "N", "Ga", "N", "Al", "N", "Al", "N", "Al", "N", "Al", "N", "Ga", "N", "Al", "N", "Al", "N", "Al", "N", "Ga", "N", "Al", "N", "Ga", "N", "Al", "N", "Ga", "N", "Ga", "N", "Al", "N", "Al", "N", "Al", "N", "Al", "N", "Al", "N", "Al", "N", "Al", "N", "Al", "N", "Ga", "N", "Ga", "N", "Al", "N"], "positions_A": [[0.011, 1.794, 1.285], [0.038, 1.814, 3.183], [1.554, 0.9, 3.818], [1.552, 0.933, 0.634], [0.009, 1.791, 6.369], [0.035, 1.771, 8.313], [1.558, 0.894, 8.923], [1.587, 0.879, 5.707], [-1.551, 4.477, 1.29], [-1.553, 4.476, 3.252], [-0.002, 3.579, 3.833], [-0.005, 3.541, 0.621], [-1.551, 4.483, 6.345], [-1.551, 4.522, 8.247], [-0.003, 3.59, 8.921], [-0.001, 3.618, 5.725], [3.092, 1.795, 1.283], [3.063, 1.817, 3.176], [4.65, 0.904, 3.82], [4.653, 0.935, 0.713], [3.094, 1.793, 6.358], [3.065, 1.771, 8.251], [4.645, 0.897, 8.931], [4.62, 0.882, 5.77], [1.552, 4.464, 1.287], [1.553, 4.434, 3.238], [3.104, 3.576, 3.841], [3.108, 3.54, 0.621], [1.552, 4.473, 6.346], [1.551, 4.48, 8.235], [3.104, 3.582, 8.91], [3.105, 3.579, 5.745], [0.011, 1.787, 11.482], [0.04, 1.808, 13.382], [1.551, 0.9, 14.04], [1.555, 0.932, 10.827], [-1.552, 4.487, 11.505], [-1.551, 4.481, 13.465], [-0.006, 3.572, 14.038], [-0.002, 3.548, 10.869], [3.093, 1.787, 11.489], [3.062, 1.809, 13.386], [4.654, 0.908, 14.039], [4.651, 0.933, 10.897], [1.553, 4.475, 11.512], [1.551, 4.438, 13.463], [3.107, 3.573, 14.041], [3.105, 3.545, 10.861], [0.009, 1.793, 16.569], [0.037, 1.812, 18.46], [1.552, 0.892, 19.085], [1.55, 0.895, 15.944], [0.007, 1.793, 21.594], [0.006, 1.791, 23.473], [1.552, 0.892, 24.161], [1.553, 0.893, 20.982], [-1.551, 4.476, 16.558], [-1.551, 4.476, 18.467], [-0.008, 3.58, 19.096], [-0.038, 3.555, 15.927], [-1.554, 4.477, 21.593], [-1.586, 4.46, 23.484], [-0.005, 3.583, 24.151], [-0.003, 3.582, 20.991], [3.092, 1.793, 16.568], [3.064, 1.811, 18.457], [4.651, 0.901, 19.099], [4.653, 0.936, 15.99], [3.094, 1.796, 21.603], [3.096, 1.83, 23.493], [4.652, 0.897, 24.145], [4.651, 0.896, 21.05], [1.55, 4.464, 16.567], [1.55, 4.435, 18.512], [3.109, 3.579, 19.091], [3.139, 3.556, 15.928], [1.554, 4.468, 21.602], [1.585, 4.454, 23.498], [3.106, 3.582, 24.142], [3.104, 3.579, 20.983], [0.004, 1.791, 26.708], [0.033, 1.81, 28.595], [1.552, 0.899, 29.222], [1.551, 0.893, 26.122], [-1.557, 4.476, 26.709], [-1.554, 4.479, 28.614], [-0.008, 3.578, 29.225], [-0.036, 3.564, 26.103], [3.1, 1.798, 26.695], [3.068, 1.814, 28.587], [4.652, 0.908, 29.25], [4.654, 0.935, 26.104], [1.558, 4.473, 26.709], [1.553, 4.442, 28.658], [3.11, 3.577, 29.229], [3.14, 3.564, 26.042]]}, "run_times": ["r²SCAN+rVV10 relaxation of a strained layer in VASP, 2 runs (32 atoms): 714 to 1,155 s each on 16 vCPUs (AMD EPYC).", "r²SCAN and HSE06 levels of a strained layer in VASP, 2 runs (32 atoms): 995 to 1,577 s each on 16 vCPUs (AMD EPYC, Intel Xeon).", "r²SCAN levels of a strained layer, without and with spin–orbit coupling, in VASP, 2 runs (32 atoms): 665 to 772 s each on 16 vCPUs (AMD EPYC, Intel Xeon).", "r²SCAN relaxation of the superlattice in VASP, 2 runs (96 atoms): 507 to 748 s each on 60 vCPUs (AMD EPYC, Intel Xeon)."]}